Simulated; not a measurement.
{"material": "P4/nmm BiOCl(001) on P4/mmm TiAl(110)", "what": "A dielectric film's permittivity, and the inverse capacitance of its ideal interface, calculated in r²SCAN+rVV10", "check_against_measurements": "The interface capacitance from this method failed its check against measurements, so it is only an ideal, abrupt interface's and shouldn't be taken for a real device's. On six measured capacitors it did worse than guessing, being about 60 m²/F too low for two of amorphous Al₂O₃, for which sapphire stood in, and from 7 too low to 9 too high for the others. The permittivities were far better than guessing, but also missed the bars that were set beforehand: the static one through a few crystals with soft modes, and the electronic one narrowly.", "cell": {"method": "Both lattices are from r²SCAN+rVV10 in VASP, and the electrode is strained to fit the film. This is the pair's smallest fit, whose faces needn't be those that would grow. The learned potential PET-MAD, with D3's dispersion, relaxed 32 placings and chose the endings and how the two lie. r²SCAN+rVV10 in our DFT code then relaxed the stack to 0.01 eV/Å, within any symmetry that it nearly had, and with the electrode's last 3 Å held where that potential left it. The DFT runs have no spin. It wasn't searched for unstable modes, and nothing tests whether the two would react.", "film": {"bulk_lattice_lengths_A": [3.893, 3.893, 7.352], "atoms": 30, "thickness_between_outer_atoms_A": 34.6, "plane_at_the_interface_before_relaxing": "1 Cl"}, "electrode": {"bulk_lattice_lengths_A": [2.806, 2.806, 4.061], "atoms": 10, "thickness_between_outer_atoms_A": 8.2, "plane_at_the_interface_before_relaxing": "1 Ti and 1 Al", "strain_in_the_plane": "−1.9% and −4.2%"}, "shortest_distance_across": "2.52 Å, from the electrode's Ti to the film's Cl"}, "with_frozen_ions": {"method": "r²SCAN+rVV10, with electrons and then holes drawn in by a charged sheet over the film. The ions are frozen.", "program": "our DFT code", "no_value": "The gate changed the filling of the film's own levels by more than our limit, which is 2% of the added carriers, with both electrons and holes. That says nothing of a real stack's leakage, since this functional's gaps are too narrow and the levels may belong to the film's cut faces."}, "bulk_crystal": {"method": "The dielectric response of the film's bulk crystal in r²SCAN+rVV10, along the film's normal, at 0 K and in a fixed cell", "program": "our DFT code", "known_error": "Against measurements, the electronic value was 5% too high on average (41 crystals). The static one was a median of 5% off (43), but up to 60% too high where a mode is soft, and over three times too high in rutile.", "pressure_at_this_lattice_GPa": -0.1, "static_permittivity": 11.8, "electronic_permittivity": 4.77}, "structure": {"about": "As relaxed above. The first 30 atoms are the film's.", "cell_in_the_plane_A": [[3.893, 0.0], [0.0, 3.893]], "symbols": "Cl Bi O O Bi Cl Cl Bi O O Bi Cl Cl Bi O O Bi Cl Cl Bi O O Bi Cl Cl Bi O O Bi Cl Ti Al Ti Al Ti Al Ti Al Ti Al", "positions_A": "1.95 0.00 51.37; 3.89 1.95 50.01; 3.89 0.00 48.76; 1.95 1.95 48.76; 1.95 0.00 47.51; 0.00 1.95 46.17; 1.95 0.00 43.97; 0.00 1.95 42.65; 0.00 0.00 41.39; 1.95 1.95 41.39; 1.95 0.00 40.14; 0.00 1.95 38.81; 1.95 0.00 36.61; 0.00 1.95 35.29; 0.00 0.00 34.03; 1.95 1.95 34.03; 1.95 0.00 32.79; 0.00 1.95 31.44; 1.95 0.00 29.24; 0.00 1.95 27.93; 0.00 0.00 26.67; 1.95 1.95 26.67; 1.95 0.00 25.43; 0.00 1.95 24.07; 1.95 0.00 21.87; 3.89 1.95 20.58; 3.89 0.00 19.31; 1.95 1.95 19.31; 1.95 0.00 18.08; 0.00 1.95 16.73; 0.00 1.95 6.00; 1.95 3.89 6.00; 0.00 3.89 8.04; 1.95 1.95 8.00; 0.00 1.95 10.07; 1.95 3.89 10.08; 0.00 3.89 12.10; 1.95 1.95 12.17; 0.00 1.95 14.22; 1.95 3.89 14.07"}, "run_times": ["structure search with the learned potential PET-MAD and D3 (40 atoms): 87 s on 16 vCPUs (AMD EPYC).", "r²SCAN+rVV10 relaxation of the stack in our DFT code (40 atoms): 85 s on 16 vCPUs (AMD EPYC).", "r²SCAN+rVV10 gating of the stack with frozen ions in our DFT code, 2 runs (40 atoms): 116 to 136 s each on 16 vCPUs (AMD EPYC).", "r²SCAN+rVV10 dielectric response of the bulk crystal in our DFT code (6 atoms): 39 s on 16 vCPUs (AMD EPYC)."]}